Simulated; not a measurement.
{"formula": "Ca4Bi2Te", "space_group": "I-42d", "property": "Seebeck coefficient against doping and temperature", "of": {"carriers": "electrons"}, "method": {"name": "Boltzmann equation at a constant relaxation time, on r²SCAN's bands with spin–orbit coupling and without rVV10", "program": "The DFT code and BoltzTraP2 26.3.1", "known_error": "In our tests on 18 doped crystals with gaps under 1 eV in r²SCAN, it missed 76 measured coefficients by 24 μV/K in the median, and nine in ten by under 100."}, "notes": ["BoltzTraP2 interpolated the bands from 138 k-points that symmetry leaves distinct, and misses further points near the edges by about 2 meV.", "Each mass is that of one parabolic band with as many electrons and the same conductivity or Seebeck coefficient. Those are of the electrons alone, and count the undoped crystal's own among them.", "The values without an axis are for grains of all orientations side by side.", "While one sign of carrier conducts, the coefficient depends on how the relaxation time changes with energy, and not on its length. The second set of values has scattering in proportion to the density of states, which in doped crystals missed measurements by more, nearly always falling short, and sometimes had the wrong sign.", "Doping only moves the Fermi level in the static crystal's bands, which is crude at 10²¹ per cm³. Phonon drag and polarons are left out, and whether the crystal can be so doped or so heated isn't calculated.", "The remaining notes are on the crystal's structure and ground state.", "Without spin–orbit coupling, the gap in r²SCAN+rVV10 of a compound of Pb, Bi or Po can be far wider than the real one, as it is in PbTe and Bi₂Te₃.", "With spin–orbit coupling a gap in r²SCAN+rVV10 is usually too narrow, so it needn't be nearer the real one than the gap without."], "caution": "Some of these results are doubtful; see the notes after them.", "structure": {"cell": {"a": 9.551, "c": 9.551}, "sites": [["Ca", "16e", 0.0746, 0.1758, 0.3061], ["Bi", "8d", 0.369, 0.25, 0.125], ["Te", "4a", 0, 0, 0]], "relaxed_in": "r²SCAN+rVV10", "starting_structure": "a guess, made by putting other elements into another crystal's structure, and relaxing or resizing it with learned potentials"}, "values": {"net_doping_per_cm3": [1e+18, 1e+19, 1e+20, 1e+21], "seebeck_coefficient_microvolt_per_K": {"300 K": [-687, -489, -293, -118], "600 K": [-770, -573, -375, -184], "900 K": [-156, -599, -415, -219]}, "seebeck_coefficient_with_scattering_by_density_of_states_microvolt_per_K": {"300 K": [-630, -432, -238, -72], "600 K": [-684, -526, -329, -145], "900 K": [562, -146, -378, -194]}, "seebeck_coefficient_by_axis_microvolt_per_K": {"a": {"300 K": [-681, -483, -286, -108], "600 K": [-761, -564, -366, -176], "900 K": [-79, -591, -411, -216]}, "c": {"300 K": [-699, -501, -306, -134], "600 K": [-784, -586, -388, -196], "900 K": [-296, -610, -421, -224]}}, "conductivity_over_relaxation_time_1e18_per_ohm_m_s": {"300 K": [0.018, 0.18, 1.7, 14], "600 K": [0.013, 0.13, 1.2, 11], "900 K": [0.02, 0.1, 0.99, 9.2]}, "conductivity_over_relaxation_time_by_axis_1e18_per_ohm_m_s": {"a": {"300 K": [0.017, 0.17, 1.7, 13], "600 K": [0.012, 0.12, 1.1, 9.9], "900 K": [0.019, 0.09, 0.88, 8.0]}, "c": {"300 K": [0.019, 0.19, 1.8, 16], "600 K": [0.015, 0.15, 1.5, 14], "900 K": [0.021, 0.12, 1.2, 12]}}, "undoped_seebeck_coefficient_microvolt_per_K": {"600 K": 583, "900 K": 408}, "undoped_seebeck_coefficient_with_scattering_by_density_of_states_microvolt_per_K": {"600 K": 770, "900 K": 503}, "undoped_seebeck_coefficient_by_axis_microvolt_per_K": {"a": {"600 K": 627, "900 K": 436}, "c": {"600 K": 461, "900 K": 342}}, "undoped_conductivity_over_relaxation_time_1e18_per_ohm_m_s": {"600 K": 0.00066, "900 K": 0.029}, "undoped_conductivity_over_relaxation_time_by_axis_1e18_per_ohm_m_s": {"a": {"600 K": 0.00072, "900 K": 0.03}, "c": {"600 K": 0.00052, "900 K": 0.025}}, "undoped_carriers_of_each_sign_per_cm3": {"600 K": 7300000000000000.0, "900 K": 3.9e+17}, "fermi_level_above_the_conduction_band_bottom_eV": {"300 K": [-0.15, -0.09, -0.03, 0.05], "600 K": [-0.36, -0.24, -0.12, 0.02], "900 K": [-0.57, -0.4, -0.22, -0.03]}, "conductivity_mass_in_electron_masses": {"300 K": [1.6, 1.6, 1.6, 2.0], "600 K": [2.2, 2.2, 2.3, 2.5], "900 K": [2.8, 2.8, 2.8, 3.0]}, "seebeck_mass_in_electron_masses": {"300 K": [4.5, 4.5, 4.5, 4.4], "600 K": [4.3, 4.3, 4.3, 4.2], "900 K": [3.9, 3.9, 3.9, 3.8]}, "highest_power_factor_over_relaxation_time_1e10_W_per_m_K2_s": {"300 K": 22, "600 K": 38, "900 K": 45}, "doping_at_that_power_factor_per_cm3": {"300 K": 5e+20, "600 K": 1e+21, "900 K": 1e+21}, "seebeck_coefficient_at_that_power_factor_microvolt_per_K": {"300 K": -165, "600 K": -184, "900 K": -219}, "gap_of_these_bands_eV": 1.0}, "ground_state": {"method": "r²SCAN+rVV10", "program": "dft", "energy_above_hull_meV_per_atom": 0, "magnetic_order": "none"}, "notes_on_the_results": {"notes": ["The undoped crystal's own electrons and holes change the coefficient by 10 μV/K or more up to 10¹⁹ per cm³ at 900 K, and the second set's often at heavier doping and lower temperature too. Those values hang on the gap, and on giving electrons and holes the same relaxation time. r²SCAN usually makes a gap too narrow. HSE06 gives these bands a gap of 1.19 eV.", "The bands have a gap of 1.00 eV, against a gap of 1.47 eV without spin–orbit coupling.", "Within 0.3 eV of their bottom, the conduction bands have minima at a point near k = (0.73, 0.27, 0.17) (4 valleys, in one spin–orbit branch), at a point near k = (0.73, 0.27, 0.17) (8 valleys, in one spin–orbit branch), at a point near k = (0.67, 0.33, 0) (4 valleys, 0.04 eV higher), at the zone-boundary point k = (0, 0, 1) (one valley, in one spin–orbit branch, 0.09 eV higher) and further off at other points. Here k is in the reciprocal axes of the conventional cell. Valleys with a barrier of under 15 meV between them count as one. Where the coupling parts the spins, a valley that is named for a point may lie beside it.", "The undoped values hang on the gap, and the coefficient above all on the assumption that electrons and holes have the same relaxation time. At 600 K they hold only for a perfect crystal, since a real one's defects can outnumber so few carriers. At 600 K the coefficient can be tens of μV/K off, since the sums count no state over 18 kT from the Fermi level. At 300 K the gap is too wide for the sums to give them.", "The highest power factor is sought among the dopings of 10¹⁷ to 10²¹ per cm³ that give the coefficient the carriers' own sign, and leave the Fermi level within 0.5 eV of the gap. At 600 and 900 K it is still rising at one of those limits."]}, "run_times": {"this_property": ["r²SCAN single point, 2 runs (14 atoms): 11 s (3×3×3 k-mesh) and 22 s (5×5×5 k-mesh) on 4 vCPUs (AMD EPYC).", "r²SCAN single point with band energies (14 atoms, 3×3×3 k-mesh, bands at 42 k-points): 19 s on 16 vCPUs (AMD EPYC).", "r²SCAN single point with band energies (14 atoms, 3×3×3 k-mesh, bands at 16 k-points): 32 s on 4 vCPUs (AMD EPYC).", "r²SCAN+SOC single point with band energies, 4 runs (14 atoms, 3×3×3 k-mesh): from 13 s (bands at 4 k-points) to 2.3 min (bands at 44 k-points) on 16 vCPUs, summing to 5.2 min.", "BoltzTraP2, band interpolation and Boltzmann transport (14 atoms, 28 bands, 138 irreducible k-points): 12 s on 4 vCPUs (Intel Xeon).", "BoltzTraP2, band interpolation and search for valleys (14 atoms, 28 bands, 138 irreducible k-points): 8 s on 4 vCPUs (Intel Xeon).", "Together these used 94 vCPU-minutes."]}}